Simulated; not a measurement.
{"formula": "LuAgTe2", "space_group": "P-3m1", "property": "refractive index and optical absorption", "method": {"name": "r²SCAN+rVV10 by independent particles, moved to HSE06's gap, without excitons, local fields, phonons or spin–orbit coupling", "program": "dft", "known_error": "In our tests on 54 crystals with direct gaps over 1.2 eV, it missed the refractive index measured below the gap by 3% on average, while Abbe numbers were about a quarter too high, and absorption near the edge was often only half the measured."}, "notes": ["The onsets share the error of HSE06's gap. In our tests on 80 compounds of Cu or Ag, HSE06 missed the measured gap by 0.35 eV on average, and was usually too narrow.", "The remaining notes are on the crystal's structure and ground state.", "r²SCAN+rVV10 puts Cu's and Ag's filled d levels too high, so such a compound's gap is typically 0.6 to 1.1 eV too narrow, and can close.", "With spin–orbit coupling a gap in r²SCAN+rVV10 is usually too narrow, so it needn't be nearer the real one than the gap without."], "caution": "Some of these results are doubtful; see the notes after them.", "structure": {"cell": {"a": 4.274, "c": 6.936}, "sites": [["Ag", "1a", 0, 0, 0], ["Lu", "1b", 0, 0, 0.5], ["Te", "2d", "1/3", "2/3", 0.2489]], "relaxed_in": "r²SCAN+rVV10", "starting_structure": "a calculated one from the Alexandria database"}, "values": {"refractive_index_at_long_wavelengths": 3.22, "electronic_permittivity": 10.4, "refractive_index_at_589_nm": 4.25, "refractive_index_at_589_nm_by_polarisation": {"across c": 4.29, "along c": 4.21}, "birefringence_at_long_wavelengths": 0.045, "birefringence_at_589_nm": 0.083, "abbe_number": null, "onset_of_direct_absorption_at_1_per_μm_eV": 2.0, "onset_above_band_gap_eV": 0.76, "onset_of_direct_absorption_at_10_per_μm_eV": 2.17, "direct_absorption_at_589_nm_per_μm": 8.2, "efficiency_of_an_ideal_solar_cell_0.5_μm_thick_by_direct_absorption_percent": 12.2}, "ground_state": {"method": "r²SCAN+rVV10", "program": "dft", "energy_above_hull_meV_per_atom": 8, "magnetic_order": "none"}, "notes_on_the_results": {"notes": ["Every transition is moved up by 0.46 eV, which makes the least direct gap 2.00 eV, as in HSE06. The band gap in HSE06 is 1.24 eV, and without phonons nothing is absorbed between the two.", "The transition across r²SCAN+rVV10's least direct gap, at L, is allowed: its Kane energy 2|p|²/m is 2.01 eV, as a mean over polarisations (1.0 across c and 4.0 along c).", "Up to 9 eV, the mean ε₂, smoothed by 0.1 eV, has peaks of 12 at 2.6 eV, 12 at 3.7 eV and 12 at 5.3 eV.", "Light of 589 nm lies above the direct gap, so the index there is the real part of a complex one, which we haven't tested and which can change fast with the wavelength. The mean index rises by 0.3616 from 656 to 486 nm, for an Abbe number of 9.0, which doesn't count, since the crystal absorbs at or near those wavelengths.", "Sunlight (AM1.5G) offers 38.1 mA/cm² above the band gap of 1.24 eV, of which a film 500 nm thick on a mirror, with no reflection at its front, absorbs 14.5 by direct transitions. With only the radiative loss of a perfect absorber with that gap, a film's efficiency would be 12.2%. With so indirect a gap a real film also absorbs with a phonon's help, as silicon does, and could be far more efficient.", "Spin–orbit coupling, which is left out, narrows the least direct gap by 0.20 eV, and may move the onsets by as much. The absorption at 589 nm could then be much stronger. A solar cell's efficiency could be far from this one."]}, "run_times": {"this_property": ["HSE06 single point with band energies (4 atoms, 196 k-points, bands at 4 k-points): 12 s on 16 vCPUs (AMD EPYC).", "HSE06 single point (4 atoms, 196 k-points): 19 s on 16 vCPUs (Intel Xeon).", "r²SCAN+rVV10 single point with independent-particle optics (4 atoms, 320 k-points, 64 bands, k·p interpolation between the k-points): 50 s on 4 vCPUs (Intel Xeon).", "r²SCAN+rVV10 single point with independent-particle optics (4 atoms, 320 k-points, 1 k-point for the optics, 14 empty bands): 22 s on 4 vCPUs (Intel Xeon).", "Together these used 13 vCPU-minutes."]}}